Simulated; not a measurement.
{"formula": "Cu2ZnGeSe4", "space_group": "I-42m", "property": "phonon-limited carrier mobility", "of": {"carriers": "holes"}, "method": {"name": "An attempt at the Boltzmann equation with all phonons and electron–phonon matrix elements in PBEsol at the structure given", "program": "ABINIT 10.8.3"}, "notes": ["The remaining notes are on the crystal's structure and ground state.", "r²SCAN puts Cu's and Ag's filled d levels too high, so such a compound's gap is typically 0.6 to 1.1 eV too narrow, and can close."], "caution": "Some of these results are doubtful; see the notes after them.", "values": {"drift_mobility_300K_cm2_per_V_s": null}, "structure": {"cell": {"a": 5.578, "c": 11.192}, "sites": [["Cu", "4d", 0, 0.5, 0.25], ["Zn", "2a", 0, 0, 0], ["Ge", "2b", 0, 0, 0.5], ["Se", "8i", 0.245, 0.245, 0.3709]], "relaxed_in": "r²SCAN", "starting_structure": "a calculated one from the Materials Project"}, "ground_state": {"method": "r²SCAN", "program": "our DFT code", "energy_above_hull_meV_per_atom": 8, "magnetic_order": "none"}, "notes_on_the_results": {"notes": ["No value is given, since we calculate the scattering in PBEsol, in which this crystal's valence and conduction bands overlap or lie under 0.1 eV apart, or else meet once spin–orbit coupling is added."], "on_the_method": {"known_error": "It leaves out defects, dopants, polarons and two-phonon scattering, and our tests, in which ten mobilities came out 0.7 to 3.2 times those measured, had no run that failed a check, as this one did."}}, "run_times": {"this_property": ["ABINIT, PBEsol search for band valleys with its ground state (8 atoms): 4.7 min on 32 vCPUs (AMD EPYC)."]}}